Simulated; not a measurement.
{"formula": "K5Br4F", "space_group": "I4/mmm", "property": "spin–orbit splittings at the band edges", "method": {"name": "r²SCAN with spin–orbit coupling", "program": "dft", "known_error": "In our tests on 11 semiconductors with no atom heavier than tellurium, r²SCAN's split-off energies were typically 5% under the measured ones (in Carrier and Wei, arXiv:cond-mat/0403409), while its gaps are usually too narrow, and its spin splittings have had only one test against measurement (Sakano et al., arXiv:1205.3005)."}, "notes": ["The bands, and so the gap, were made self-consistent with spin–orbit coupling, with no atom moved.", "The crystal has an inversion, which with time reversal keeps every level twofold, so no band's spins are split.", "The remaining notes are on the crystal's structure and ground state.", "The gap of a halide in r²SCAN+rVV10 is typically 25 to 35% too narrow, by our tests."], "values": {"r²SCAN_gap_without_the_coupling_eV": 4.74, "r²SCAN_gap_with_the_coupling_eV": 4.58, "valence_top_at": "Γ", "conduction_bottom_at": "Γ", "valence_spin_splitting_meV": 0, "valence_spin_splitting_coefficient_α_eV_Å": 0, "conduction_spin_splitting_meV": 0, "conduction_spin_splitting_coefficient_α_eV_Å": 0}, "structure": {"cell": {"a": 4.534, "c": 31.358}, "sites": [["K", "2a", 0, 0, 0], ["K", "4e", 0, 0, 0.2002], ["K", "4e", 0, 0, 0.4137], ["Br", "4e", 0, 0, 0.0976], ["Br", "4e", 0, 0, 0.3049], ["F", "2b", 0, 0, 0.5]], "relaxed_in": "r²SCAN+rVV10", "starting_structure": "a calculated one from the Alexandria database"}, "ground_state": {"method": "r²SCAN+rVV10", "program": "dft", "energy_above_hull_meV_per_atom": 71, "magnetic_order": "none"}, "notes_on_the_results": {"notes": ["Without the coupling, neither edge is a threefold level that lies clear of the other bands, so no split-off energy is given."]}, "run_times": {"this_property": ["r²SCAN single point, 2 runs (10 atoms): 8 s (25 k-points) and 13 s (128 k-points) on 4 vCPUs (Intel Xeon).", "r²SCAN single point with band energies, 2 runs (10 atoms, 25 k-points): 8 s (bands at 3 k-points) and 21 s (bands at 49 k-points) on 4 vCPUs (Intel Xeon).", "r²SCAN+SOC single point with band energies (10 atoms, 25 k-points, with a search for the band edges over many further k-points): 12 s on 16 vCPUs (Intel Xeon).", "Together these used 6.5 vCPU-minutes."]}}